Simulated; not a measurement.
{"formula": "MoSbO5", "space_group": "P2_1/c", "property": "electric field gradients and quadrupole couplings", "method": {"name": "r²SCAN+U (U = 2.7 eV on Mo)", "program": "dft", "known_error": "In our tests on 74 crystals, none a known magnet or with a U, 83 quadrupole couplings lay typically 10% from the measured ones, but small ones can be far off, and in four salts with nearly degenerate d orbitals Fe's Mössbauer splittings were mostly 1.6 to 3 times too large."}, "notes": ["The gradients are for atoms at rest. Vzz is the tensor's principal value of largest size. A coupling is the size of eQVzz/h, for the isotope's tabulated quadrupole moment Q (Stone, IAEA, INDC(NDS)-0833, 2021). A site's number counts its element's sites in the structure's order.", "Spin–orbit coupling is left out, which can move the gradients at and beside Sb. In our tests it moved some heavy elements' by next to nothing, and Bi's in Bi₂Se₃ by over half.", "The gradients are those of the magnetic state, whose order, uneven filling of the orbitals or slight distortion can give a site a gradient or an asymmetry that the structure's symmetry forbids. Where it makes a site's atoms differ, the largest is given. An NQR line leaves out the hyperfine field of that order, which would split it.", "The remaining notes are on the crystal's structure and ground state.", "The gap in r²SCAN+U may be too narrow, but a U on Mo or W can also open a gap in a crystal that is really a metal.", "r²SCAN+U can choose the wrong magnetic order, or give one to a crystal that really has none.", "A U can give moments to a compound with one d electron that really has none, as it does the metal SrVO₃, and VO₂, whose ions really pair."], "caution": "Some of these results are doubtful; see the notes after them.", "structure": {"cell": {"a": 5.192, "b": 9.807, "c": 7.261, "beta": 108.63}, "sites": [["Mo", "4e", 0.0089, 0.0061, 0.2707], ["Sb", "4e", 0.425, 0.2436, 0.1174], ["O", "4e", 0.1359, 0.1055, 0.0908], ["O", "4e", 0.1648, 0.1015, 0.5116], ["O", "4e", 0.252, 0.6352, 0.8321], ["O", "4e", 0.3173, 0.5927, 0.2866], ["O", "4e", 0.3927, 0.1913, 0.8577]], "relaxed_in": "r²SCAN+U (U = 2.7 eV on Mo)", "starting_structure": "a calculated one from the Alexandria database"}, "values": {"sites": {"Mo": {"Vzz_1e21_V_per_m2": -17.4, "asymmetry": 0.8, "isotope": "95Mo", "quadrupole_coupling_size_MHz": 9.25, "highest_NQR_line_MHz": 2.53}, "Sb": {"Vzz_1e21_V_per_m2": -9.48, "asymmetry": 0.28, "Vzz_axis": "towards a neighbouring O", "isotope": "121Sb", "quadrupole_coupling_size_MHz": 124, "highest_NQR_line_MHz": 36.8}, "O1": {"Vzz_1e21_V_per_m2": 7.77, "asymmetry": 0.49, "isotope": "17O", "quadrupole_coupling_size_MHz": 4.81, "highest_NQR_line_MHz": 1.38}, "O2": {"Vzz_1e21_V_per_m2": 8.53, "asymmetry": 0.91, "isotope": "17O", "quadrupole_coupling_size_MHz": 5.28, "highest_NQR_line_MHz": 1.42}, "O3": {"Vzz_1e21_V_per_m2": 8.13, "asymmetry": 0.25, "isotope": "17O", "quadrupole_coupling_size_MHz": 5.03, "highest_NQR_line_MHz": 1.49}, "O4": {"Vzz_1e21_V_per_m2": 8.37, "asymmetry": 0.44, "isotope": "17O", "quadrupole_coupling_size_MHz": 5.18, "highest_NQR_line_MHz": 1.5}, "O5": {"Vzz_1e21_V_per_m2": 12.5, "asymmetry": 0.6, "isotope": "17O", "quadrupole_coupling_size_MHz": 7.77, "highest_NQR_line_MHz": 2.2}}}, "ground_state": {"method": "r²SCAN+U", "program": "dft", "energy_above_hull_meV_per_atom": 89, "magnetic_order": "antiferromagnetic"}, "notes_on_the_results": {"notes": ["By Löwdin's projections, Sb's p orbital along the axis of Vzz holds 0.57 electrons, and the two across it 0.57 each on average. These counts move charge from anions to cations, so they compare only between sites with like neighbours, and to about 0.03 electron. In our tests an imbalance of under 0.2 electron followed the gradient poorly.", "Where the asymmetry is near 1, Vzz's sign and axis say little.", "The remaining notes are on the crystal's structure and ground state.", "The electrons with a U may settle in several states, and this is the lowest that a search found in this cell.", "A U works against bonds between atoms of Mo or W, and favours moments in their place. In this crystal, atoms of Mo or W have moments, and their polyhedra share edges or faces. Not all such neighbours really bond. But if these do, their moments, their couplings and the gap may be false, and a form with shorter bonds may be more stable. An oxide may also seem much more stable than it is: of 36 with such moments, the U lowered the energy above the hull in 28, and by over 100 meV per atom in 11."]}, "run_times": {"this_property": ["r²SCAN+U single point with electric field gradients (56 atoms, 60 k-points, spin-polarised): 1.8 min on 16 vCPUs (AMD EPYC).", "r²SCAN+U single point (56 atoms, 60 k-points, spin-polarised): 2.3 min on 16 vCPUs (AMD EPYC).", "Together these used 66 vCPU-minutes."]}}